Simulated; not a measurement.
{"formula": "Yb2O2(CO3)", "space_group": "Cmcm", "property": "electric field gradients and quadrupole couplings", "method": {"name": "r²SCAN", "program": "dft", "known_error": "In our tests on 74 crystals, none a known magnet or with a U, 83 quadrupole couplings lay typically 10% from the measured ones, but small ones can be far off, and in four salts with nearly degenerate d orbitals Fe's Mössbauer splittings were mostly 1.6 to 3 times too large."}, "notes": ["The gradients are for atoms at rest. Vzz is the tensor's principal value of largest size. A coupling is the size of eQVzz/h, for the isotope's tabulated quadrupole moment Q (Stone, IAEA, INDC(NDS)-0833, 2021). A site's number counts its element's sites in the structure's order.", "Spin–orbit coupling is left out, which can move the gradients at and beside Yb. In our tests it moved some heavy elements' by next to nothing, and Bi's in Bi₂Se₃ by over half.", "The gradients are those of the magnetic state, whose order, uneven filling of the orbitals or slight distortion can give a site a gradient or an asymmetry that the structure's symmetry forbids. Where it makes a site's atoms differ, the largest is given. An NQR line leaves out the hyperfine field of that order, which would split it.", "The remaining notes are on the crystal's structure and ground state.", "r²SCAN binds trivalent Yb too weakly, by about 0.6 eV for each Yb atom beyond its usual error, and divalent YbCl₂ by 0.4, in our tests against measurement. It also puts Yb's filled 4f levels too high, which narrows the gap of a compound of divalent Yb or closes it.", "Beside the open 4f shell of trivalent Ce, Eu or Yb, the gap in r²SCAN usually opens at the 4f levels, and was 4 to 8 times too narrow in our tests on five oxides.", "r²SCAN can choose the wrong magnetic order, or give one to a crystal that really has none."], "caution": "Some of these results are doubtful; see the notes after them.", "structure": {"cell": {"a": 3.725, "b": 6.731, "c": 14.812}, "sites": [["Yb", "8f", 0, 0.1666, 0.0928], ["C", "4c", 0, 0.4251, 0.25], ["O", "4c", 0, 0.2367, 0.25], ["O", "8f", 0, 0.1635, 0.5572], ["O", "8f", 0, 0.4864, 0.673]], "relaxed_in": "r²SCAN", "starting_structure": "a guess, made by putting other elements into another crystal's structure, and relaxing or resizing it with learned potentials"}, "values": {"sites": {"Yb": {"Vzz_1e21_V_per_m2": null}, "C": {"Vzz_1e21_V_per_m2": 2.86, "asymmetry": 0.17}, "O1": {"Vzz_1e21_V_per_m2": 10.0, "asymmetry": 0.75, "Vzz_axis": "along b (towards a neighbouring C)", "isotope": "17O", "quadrupole_coupling_size_MHz": 6.21, "highest_NQR_line_MHz": 1.71}, "O2": {"Vzz_1e21_V_per_m2": -1.07, "asymmetry": 0.47, "Vzz_axis": "along c (towards a neighbouring Yb)", "isotope": "17O", "quadrupole_coupling_size_MHz": 0.664, "highest_NQR_line_MHz": 0.192}, "O3": {"Vzz_1e21_V_per_m2": 12.7, "asymmetry": 0.88, "Vzz_axis": "towards a neighbouring C", "isotope": "17O", "quadrupole_coupling_size_MHz": 7.89, "highest_NQR_line_MHz": 2.13}}}, "ground_state": {"method": "r²SCAN", "program": "dft", "energy_above_hull_meV_per_atom": 0, "magnetic_order": "antiferromagnetic"}, "notes_on_the_results": {"notes": ["In 10²¹ V/m², Vzz comes out as +3.15 (asymmetry 0.26) at Yb. That isn't given as a value, since the f shell may be partly filled, and this calculation can't be relied on for which of its orbitals are filled.", "By Löwdin's projections, O1's p orbital along the axis of Vzz holds 1.44 electrons, and the two across it 1.69 each on average; O2's p orbital along the axis of Vzz holds 1.67 electrons, and the two across it 1.66 each on average; O3's p orbital along the axis of Vzz holds 1.41 electrons, and the two across it 1.72 each on average. These counts move charge from anions to cations, so they compare only between sites with like neighbours, and to about 0.03 electron. In our tests such counts followed large changes of a gradient, but not always those of about 10%.", "Where the asymmetry is near 1, Vzz's sign and axis say little."]}, "run_times": {"this_property": ["r²SCAN single point with electric field gradients (16 atoms, 300 k-points, spin-polarised): 59 s on 16 vCPUs (Intel Xeon).", "r²SCAN single point (16 atoms, 300 k-points, spin-polarised): 44 s on 16 vCPUs (Intel Xeon).", "Together these used 27 vCPU-minutes."]}}